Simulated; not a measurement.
{"formula": "PdGa", "space_group": "P2_13", "property": "relaxed structure and ground state", "method": {"name": "vdW-DF2", "program": "VASP 6.6.1", "in_general": "The crystal is relaxed with density functional theory in VASP, a plane-wave PAW code, using vdW-DF2, a nonlocal van der Waals functional, with spin. DFT starts from a learned potential's guess (PET-MAD or PET-OMat) where that lies near the starting structure, and from the starting structure too where the guess goes far. A few collinear magnetic orders are tried wherever a moment survives, and the relaxation keeps the starting symmetry unless such an order lowers it. All this is at 0 K, for perfectly ordered crystals, without zero-point energy, spin–orbit coupling or a Hubbard U. VASP gives the energies, forces and stresses, and our own optimiser moves the atoms and the cell, with the stress corrected for the finite cutoff."}, "structure": {"cell": {"a": 5.192}, "sites": [["Pd", "4a", 0.3704, 0.3704, 0.3704], ["Ga", "4a", 0.6614, 0.6614, 0.6614]], "relaxed_in": "vdW-DF2", "starting_structure": "a measured one from the Crystallography Open Database", "before_relaxation": {"space_group": "P2_13", "cell": {"a": 4.897}, "sites": [["Pd", "4a", 0.3576, 0.3576, 0.3576], ["Ga", "4a", 0.657, 0.657, 0.657]]}}, "values": {"volume_Å3_per_atom": 17.5, "density_g_per_cm3": 8.36, "formation_energy_eV_per_atom": -0.44, "band_gap_eV": 0.0, "magnetic_order": "none"}, "measured": ["Measured at 295 K: a = 4.897 Å (Armbrüster et al., Zeitschrift für Kristallographie - New Crystal Structures 225, 617, 2010; COD 8103055). The relaxed volume is 19.2% larger. In the measured cell, the relaxed fractional coordinates put every atom within 0.11 Å of its measured place."], "notes_on_the_results": {"notes": ["Relaxed PdGa: space group P2_13, 8 atoms in the primitive cell, 17.50 Å³ per atom, 8.36 g/cm³", "Neighbours: Pd has 7 Ga (1 at 2.62, 3 at 2.67 and 3 at 2.97 Å) and 6 Pd at 3.18 Å. Ga has 7 Pd (1 at 2.62, 3 at 2.67 and 3 at 2.97 Å) and 6 Ga at 3.22 Å.", "Formation energy: −0.440 eV per atom, from fcc Pd (space group Fm-3m, ferromagnetic in vdW-DF2, unlike the real metal) and α-Ga (space group Cmce).", "Magnetism: no moments. No lower state came from starting with parallel spins.", "Band gap (vdW-DF2): none, so it is a metal. The density of states at the Fermi level, averaged over about 0.1 eV, is 0.36 per eV per atom."]}, "run_times": {"this_calculation": ["VASP, vdW-DF2 single point, 4 runs (8 atoms): from 31 s (250 k-points, light settings) to 67 s (250 k-points, spin-polarised, light settings) on 16 vCPUs, summing to 3.2 min.", "The learned potential PET-OMat, finite-difference Hessian to precondition DFT's relaxation (8 atoms): 10 s on 4 vCPUs (AMD EPYC).", "VASP, vdW-DF2 relaxation (8 atoms, 250 k-points, 5 steps): 4.1 min on 16 vCPUs (AMD EPYC).", "VASP, vdW-DF2 single point with band energies (8 atoms, 432 k-points, bands at 58 k-points): 85 s on 16 vCPUs (Intel Xeon).", "Together these used 2.3 vCPU-hours."]}}